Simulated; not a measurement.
{"formula": "Sr2RhSi", "space_group": "Amm2", "property": "electric field gradients and quadrupole couplings", "method": {"name": "r²SCAN", "program": "dft", "known_error": "In our tests on 74 crystals, 83 quadrupole couplings of various elements lay typically 10% from the measured ones, and within 25% four times in five, though small ones can be far off."}, "notes": ["The gradients are for atoms at rest. Vzz is the tensor's principal value of largest size. A coupling is the size of eQVzz/h, for the isotope's tabulated quadrupole moment Q (Stone, IAEA, INDC(NDS)-0833, 2021). A site's number counts its element's sites in the structure's order."], "caution": "Some of these results are doubtful; see the notes after them.", "structure": {"cell": {"a": 4.234, "b": 4.833, "c": 10.899}, "sites": [["Sr", "2a", 0, 0, 0], ["Sr", "2b", 0.5, 0, 0.2881], ["Rh", "2a", 0, 0, 0.6875], ["Si", "2b", 0.5, 0, 0.5976]], "relaxed_in": "r²SCAN", "starting_structure": "a calculated one from the Alexandria database"}, "values": {"sites": {"Sr1": {"Vzz_1e21_V_per_m2": 3.86, "asymmetry": 0.91, "Vzz_axis": "along a", "isotope": "87Sr", "quadrupole_coupling_size_MHz": 28.5, "highest_NQR_line_MHz": 4.41}, "Sr2": {"Vzz_1e21_V_per_m2": -5.69, "asymmetry": 0.59, "Vzz_axis": "along b", "isotope": "87Sr", "quadrupole_coupling_size_MHz": 42.0, "highest_NQR_line_MHz": 6.8}, "Rh": {"Vzz_1e21_V_per_m2": -4.03, "asymmetry": 0.07}, "Si": {"Vzz_1e21_V_per_m2": -2.06, "asymmetry": 0.94}}}, "ground_state": {"method": "r²SCAN", "program": "dft", "energy_above_hull_meV_per_atom": 83, "magnetic_order": "none"}, "notes_on_the_results": {"notes": ["At Rh and Si, a coarser mesh of k-points may change the gradient by up to a quarter, or by 0.04 × 10²¹ V/m² where it is small.", "Where the asymmetry is near 1, Vzz's sign and axis say little.", "The remaining notes are on the crystal's structure and ground state.", "Another structure of this formula, one from Alexandria in space group R3m, lies 39 meV per atom below the crystal."]}, "run_times": {"this_property": ["r²SCAN single point with electric field gradients, 2 runs (4 atoms): 26 s (3,520 k-points) and 51 s (9,216 k-points) on 16 vCPUs (Intel Xeon)."]}}